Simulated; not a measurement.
{"formula": "Cu7Ag", "space_group": "P4/mmm", "property": "electron–phonon coupling and superconductivity", "method": {"name": "Harmonic phonons and their coupling to the electrons by linear response in r²SCAN, without spin–orbit coupling, and then the isotropic Eliashberg equations, with an assumed μ* of 0.13, the conventional value (arXiv:cond-mat/9604124), which we take at the phonons' root mean square energy", "program": "dft", "known_error": "In our tests on 39 superconductors it gave 0.3 to 5.5 times the measured transition temperature, and typically 1.3 times, on 20 its λ was typically 1.5 times the value inferred from experiment, and a few metals that hardly superconduct, or don't, got transitions of up to 12 K."}, "notes": ["The mesh of phonons stands for a supercell 11 Å wide. The electrons' smearing of 0.4 eV, with which the phonons were calculated, can hide a weak charge-density wave. For the sums over the Fermi surface, the phonons and their coupling were interpolated onto a much denser mesh.", "A transition temperature of zero means that none was found down to 0.1 K."], "caution": "Some of these results are doubtful; see the notes after them.", "values": {"electron_phonon_coupling_lambda": 0.14, "lambda_by_the_element_that_moves": {"Cu": 0.12, "Ag": 0.02}, "three_lowest_branches_share_of_lambda_percent": 19, "most_strongly_coupled_share_of_the_zone_that_gives_half_of_lambda_percent": 46, "superconducting_temperature_K": 0.0, "superconducting_temperature_at_other_mu_star_K": {"0.10": 0, "0.16": 0}, "superconducting_temperature_anisotropic_K": 0.0, "sommerfeld_coefficient_with_phonon_enhancement_mJ_per_K2_per_mol_of_formula_units": 6.1, "states_of_both_spins_at_fermi_level_per_eV_per_atom": 0.28, "plasma_energy_eV": 8.7, "root_mean_square_fermi_speed_1e6_m_per_s": 1.12, "coupling_weighted_logarithmic_mean_phonon_energy_meV": 17, "coupling_weighted_root_mean_square_phonon_energy_meV": 19, "lambda_times_mean_square_phonon_energy_meV2": 51, "phonon_energy_below_which_half_of_lambda_lies_meV": 18, "highest_phonon_energy_meV": 31}, "structure": {"cell": {"a": 3.662, "c": 7.274}, "sites": [["Cu", "1a", 0, 0, 0], ["Cu", "1b", 0, 0, 0.5], ["Cu", "1c", 0.5, 0.5, 0], ["Cu", "4i", 0, 0.5, 0.2372], ["Ag", "1d", 0.5, 0.5, 0.5]], "relaxed_in": "r²SCAN", "starting_structure": "a calculated one from the Open Quantum Materials Database"}, "ground_state": {"method": "r²SCAN", "program": "dft", "energy_above_hull_meV_per_atom": 57, "magnetic_order": "none"}, "notes_on_the_results": {"notes": ["With an eighth of the points on the mesh for the Fermi surface, λ comes out within 1%. The full mesh's density of states is within 3% of the converged one. The phonons' own mesh wasn't refined. At q = (0.5, 0, 0), q = (0.5, 0, 0.5), q = (0.5, 0.5, 0) and q = (0.5, 0.5, 0.5) in the reciprocal axes of the cell that is given, where a distortion would double the primitive cell, the phonons are merely interpolated, so an instability there could be missed.", "The remaining notes are on the crystal's structure and ground state.", "Another structure of this formula, one from OQMD in space group Pmmm, lies 6 meV per atom below the crystal."]}, "run_times": {"this_property": ["r²SCAN single point, 2 runs (8 atoms): 7 s (100 k-points) and 31 s (968 k-points) on 4 vCPUs (Intel Xeon).", "r²SCAN relaxation (8 atoms, 384 k-points, 5 steps): 27 s on 4 vCPUs (Intel Xeon).", "r²SCAN DFPT electron–phonon coupling with its ground state, Boltzmann resistivity and Eliashberg equations (8 atoms, 486 k-points, 18-point q-mesh, 9,216-point fine k- and q-mesh): 28 min on 60 vCPUs (Intel Xeon).", "Together these used 28 vCPU-hours."]}}